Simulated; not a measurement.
{"material": "amorphous Si₆₇Ca₁₉Al₁₄ oxide", "family": "silicate glasses and oxynitrides", "design": {"base": "Si", "second": "Al", "second_percent": 14, "third": "Ca", "third_percent": 19, "fourth": null, "fourth_percent": 0, "nitrogen": 0}, "nominal_atomic_percent": {"Al": 5.11, "Ca": 6.93, "O": 63.5, "Si": 24.45}, "method": "One cell of this glass, which learned potentials quenched from the melt and DFT then relaxed. One cell's values scatter about the glass's. Springs kept the hot anions from pairing. So fast a quench leaves more disorder than a real glass has, and the composition may really crystallise or unmix. VASP then calculated the cells in r²SCAN+rVV10 at one k-point, without spin. A cell counts as relaxed if no force is over 0.15 eV/Å. A learned potential proposes how the ions follow a strain or a field, and directions in which it slides are pinned. That can leave one cell's modulus a fifth too high. The moduli are Voigt's averages, an upper bound. Neighbours are counted within 1.32 times the cation's usual distance to its three nearest anions, and their means are over the cations. The mean bond length averages each kind of bond's median. The formation energy is from the elements' crystals and molecules, whose runs had their own cutoff and k-meshes, with no correction. The electrons' responses are plain r²SCAN's. The spectrum is of independent electrons on a finer mesh, with the empty bands raised by HSE06's shift. Tauc's line is fitted where α is 30,000 to 200,000 per cm, and no gap is given where it ends well below the cells' lowest transitions. The index is at 633 nm, from ε∞ in a finite field, with that spectrum's dispersion.", "check_against_measurements": {"summary": "Against measurements on dense films and bulk glasses of oxides and oxynitrides, this method's mean error, and its root-mean-square error in a change, were: density 1% low and 5% (45 cases); Young's modulus 18% low and 21% (29 cases); index 1% high and 3% (34 cases); dielectric constant κ 3% low and 37% (76 cases); Tauc gap 13% low and 23% (31 cases, and 1 with no value). Over amorphous materials of all sorts, they were 1% high and 2% for 50 bond lengths, and 1% high and 13% for 53 coordination numbers. No formation energy or thermal conductivity was compared.", "properties": {"density": {"bar": "met", "least_change_taken_as_resolved": "12%"}, "Young's modulus": {"bar": "missed, with an error in a change of 21% (23% among films), against a bar of 11% and 64% for predicting no change", "least_change_taken_as_resolved": "26%"}, "refractive index": {"bar": "missed, with an error in a change of 4.1% among films, against a bar of 3.5% and 19% for predicting no change", "least_change_taken_as_resolved": "7%"}, "dielectric constant κ": {"bar": "missed, with an error in a change of 37% (45% among films), against a bar of 15% and 90% for predicting no change", "least_change_taken_as_resolved": "57%"}, "Tauc gap": {"bar": "missed, with an error in a change of 23%, against a bar of 9% and 39% for predicting no change", "least_change_taken_as_resolved": "26%"}, "mean bond length": {"bar": "missed, with an error in a change of 2.7% among films, against a bar of 2% and 22% for predicting no change", "least_change_taken_as_resolved": "4%"}, "mean coordination number": {"bar": "missed, with an error in a change of 13% (15% among films), against a bar of 10% and 69% for predicting no change", "least_change_taken_as_resolved": "17%"}}}, "atoms_in_the_cell": {"Al": 4, "Ca": 7, "O": 63, "Si": 25}, "density_g_per_cm3": 2.487, "youngs_modulus_gpa": 57.949, "mean_coordination": 4.306, "mean_bond_length_angstrom": 1.836, "formation_energy_ev_per_atom": -3.085, "static_dielectric_constant": 5.759, "refractive_index": 1.538, "tauc_gap_ev": 6.617, "bulk_modulus_gpa": 38.994, "shear_modulus_gpa": 23.137, "electronic_dielectric_constant": 2.335, "hse06_gap_between_levels_at_gamma_ev": 5.537, "failures": [], "structure_from_the_learned_potential": {"cubic_cell_side_angstrom": 11.226, "positions_angstrom": {"Al": [[10.392, 1.734, 0.011], [10.654, 4.027, 8.947], [7.782, 5.797, 3.332], [2.719, 8.675, 9.951]], "Ca": [[0.137, 6.016, 5.279], [0.138, 7.652, 8.402], [3.891, 4.088, 11.126], [5.805, 7.732, 1.281], [5.04, 10.365, 3.485], [9.318, 6.309, 10.884], [1.159, 3.945, 2.523]], "O": [[10.381, 10.999, 6.692], [1.883, 4.847, 0.339], [5.357, 5.488, 0.823], [4.798, 3.926, 4.848], [6.424, 3.286, 0.063], [3.547, 6.223, 4.345], [6.234, 9.985, 1.549], [0.952, 0.679, 8.378], [6.238, 9.251, 10.266], [5.181, 10.977, 5.607], [3.317, 3.089, 1.754], [4.489, 8.256, 2.849], [10.07, 6.353, 7.077], [1.226, 9.494, 9.455], [10.755, 11.15, 10.551], [11.039, 11.11, 3.532], [0.237, 6.893, 0.571], [5.047, 5.97, 6.516], [6.189, 3.598, 2.6], [1.418, 10.64, 1.66], [2.195, 7.012, 9.966], [3.24, 9.3, 0.282], [0.681, 3.918, 4.76], [8.601, 4.616, 4.326], [2.209, 0.408, 10.668], [7.785, 10.932, 6.425], [7.938, 3.754, 6.81], [6.2, 9.3, 7.538], [8.688, 1.898, 0.162], [9.182, 8.75, 7.147], [0.894, 1.598, 5.959], [3.931, 9.212, 8.873], [8.9, 10.668, 8.843], [8.689, 7.281, 5.038], [8.914, 4.531, 9.188], [7.378, 2.395, 9.061], [7.072, 2.455, 4.734], [3.804, 0.386, 1.599], [6.415, 0.668, 10.816], [0.027, 1.754, 1.575], [11.127, 5.954, 2.978], [0.15, 8.795, 4.822], [9.724, 2.505, 5.388], [10.842, 8.611, 2.341], [9.006, 9.647, 3.902], [7.756, 7.552, 2.763], [2.014, 1.435, 3.222], [6.192, 5.978, 4.07], [6.693, 9.056, 4.881], [8.417, 10.24, 0.158], [9.825, 8.441, 10.048], [1.449, 7.576, 6.608], [0.054, 5.588, 9.662], [6.295, 4.74, 8.569], [7.883, 5.245, 1.533], [11.044, 2.819, 10.114], [2.017, 7.381, 2.522], [7.459, 6.715, 7.3], [11.136, 3.694, 7.312], [5.503, 7.161, 8.914], [4.74, 1.654, 3.558], [1.655, 10.305, 6.408], [2.783, 8.797, 4.627]], "Si": [[0.013, 2.968, 5.864], [5.718, 2.91, 3.981], [1.199, 6.02, 10.766], [6.492, 4.432, 1.25], [2.735, 10.739, 0.725], [0.677, 0.287, 6.827], [10.587, 9.562, 3.632], [1.016, 11.064, 9.722], [3.239, 7.635, 3.568], [7.665, 3.847, 8.386], [6.038, 6.141, 7.774], [6.372, 10.148, 6.148], [3.479, 1.726, 2.519], [0.77, 0.647, 2.497], [9.026, 10.366, 7.257], [8.829, 7.231, 6.671], [0.439, 7.214, 2.175], [6.785, 10.4, 0.131], [9.472, 9.986, 10.203], [8.348, 3.343, 5.283], [4.927, 5.556, 4.936], [7.969, 8.432, 4.101], [7.288, 2.032, 10.648], [1.562, 8.862, 5.693], [5.461, 8.806, 8.874]]}}, "structure_relaxed_by_dft": {"cubic_cell_side_angstrom": 11.19, "positions_angstrom": {"Al": [[10.354, 1.712, 0.015], [10.611, 4.009, 8.913], [7.774, 5.816, 3.343], [2.713, 8.63, 9.909]], "Ca": [[0.2, 5.992, 5.269], [0.134, 7.617, 8.375], [3.871, 4.09, 11.061], [5.796, 7.711, 1.246], [5.005, 10.324, 3.488], [9.259, 6.282, 10.844], [1.155, 3.922, 2.494]], "O": [[10.362, 10.962, 6.663], [1.856, 4.822, 0.357], [5.316, 5.477, 0.828], [4.788, 3.909, 4.845], [6.412, 3.299, 0.053], [3.52, 6.191, 4.323], [6.214, 9.963, 1.571], [0.952, 0.68, 8.357], [6.22, 9.226, 10.25], [5.134, 10.964, 5.605], [3.326, 3.081, 1.733], [4.485, 8.216, 2.822], [10.053, 6.337, 7.024], [1.217, 9.449, 9.422], [10.722, 11.103, 10.528], [11.023, 11.081, 3.558], [0.218, 6.881, 0.56], [5.008, 5.965, 6.502], [6.173, 3.58, 2.593], [1.425, 10.584, 1.675], [2.19, 6.969, 9.929], [3.24, 9.244, 0.278], [0.694, 3.901, 4.722], [8.57, 4.596, 4.308], [2.208, 0.393, 10.644], [7.756, 10.928, 6.398], [7.923, 3.74, 6.783], [6.198, 9.283, 7.524], [8.655, 1.886, 0.183], [9.137, 8.727, 7.094], [0.919, 1.597, 5.932], [3.916, 9.184, 8.831], [8.875, 10.643, 8.812], [8.63, 7.246, 4.988], [8.877, 4.522, 9.16], [7.365, 2.366, 9.027], [7.06, 2.424, 4.722], [3.804, 0.371, 1.595], [6.375, 0.674, 10.792], [0.03, 1.732, 1.57], [11.057, 5.947, 2.977], [0.158, 8.75, 4.824], [9.708, 2.478, 5.361], [10.79, 8.605, 2.338], [8.975, 9.637, 3.925], [7.71, 7.563, 2.732], [2.024, 1.43, 3.215], [6.178, 5.973, 4.069], [6.653, 9.047, 4.874], [8.392, 10.224, 0.169], [9.771, 8.403, 10.008], [1.482, 7.544, 6.607], [0.038, 5.562, 9.631], [6.262, 4.712, 8.533], [7.846, 5.263, 1.537], [10.992, 2.793, 10.069], [1.995, 7.355, 2.503], [7.437, 6.682, 7.267], [11.109, 3.695, 7.277], [5.502, 7.143, 8.902], [4.734, 1.64, 3.55], [1.673, 10.274, 6.392], [2.785, 8.77, 4.597]], "Si": [[0.027, 2.957, 5.833], [5.709, 2.892, 3.976], [1.181, 5.993, 10.734], [6.462, 4.43, 1.254], [2.738, 10.681, 0.73], [0.692, 0.291, 6.803], [10.553, 9.537, 3.647], [1.015, 11.021, 9.696], [3.229, 7.603, 3.536], [7.636, 3.823, 8.356], [6.014, 6.122, 7.752], [6.338, 10.146, 6.14], [3.484, 1.72, 2.503], [0.778, 0.637, 2.501], [8.996, 10.345, 7.223], [8.799, 7.202, 6.624], [0.414, 7.201, 2.165], [6.76, 10.379, 0.151], [9.437, 9.953, 10.174], [8.332, 3.319, 5.26], [4.907, 5.54, 4.923], [7.919, 8.432, 4.077], [7.261, 2.029, 10.62], [1.58, 8.829, 5.684], [5.449, 8.789, 8.851]]}}, "run_times": ["melt and quench on the learned potential PET-MAD-S 1.6 (with VASP's single points, to correct its pressure), 6 runs (99 to 104 atoms): 7,024 to 7,631 s each on 4 vCPUs (AMD EPYC).", "r²SCAN+rVV10 relaxation in VASP, 6 runs (99 to 104 atoms): 295 to 887 s each on 16 vCPUs (AMD EPYC, Intel Xeon).", "r²SCAN response to a field in VASP, 4 runs (99 to 104 atoms): 1,024 to 2,849 s each on 16 vCPUs (AMD EPYC, Intel Xeon).", "r²SCAN+rVV10 force constants in VASP, 4 runs (99 to 104 atoms): 738 to 905 s each on 16 vCPUs (AMD EPYC).", "r²SCAN+rVV10 elastic constants in VASP, 6 runs (99 to 104 atoms): 721 to 1,342 s each on 16 vCPUs (AMD EPYC, Intel Xeon).", "HSE06 levels in VASP, 4 runs (99 to 104 atoms): 138 to 331 s each on 16 vCPUs (AMD EPYC, Intel Xeon).", "r²SCAN optical spectrum in VASP, 4 runs (99 to 104 atoms): 390 to 1,128 s each on 16 vCPUs (AMD EPYC, Intel Xeon).", "r²SCAN response to a field in VASP (again, by damped steps, as the Born charges had missed their sum rule), 2 runs (99 to 101 atoms): 2,348 to 3,181 s each on 16 vCPUs (AMD EPYC)."]}